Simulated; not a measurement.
{"formula": "RbDyS2", "space_group": "R-3m", "property": "infrared spectrum", "method": {"name": "r²SCAN+rVV10, from the harmonic vibrations at Γ and the Born charges, with the response to a field in r²SCAN", "program": "our DFT code", "known_error": "In our tests of r²SCAN on 200 measured infrared and Raman lines of 41 crystals, half of the frequencies were within 1.6% and nine in ten within 7%, soft ones worst, but no intensity was compared with a measurement; none of those tests used our PAW files with 4f in the core."}, "notes": ["By symmetry, the optical modes are A1g + Eg, seen in Raman spectra alone; and 2A2u + 2Eu, seen in infrared spectra alone.", "Only a few kinds of bond are examined in naming a mode's motion, so it may also stretch others.", "The lines are at their harmonic, transverse frequencies. Stability away from Γ wasn't calculated. Intensities are areas, averaged over directions and for a mole of the formula as it's written. A relative one has the largest as 100, and is null where symmetry forbids the line. Brackets give the direction of the field that is absorbed. Only the main shares of the kinetic energy are given.", "The remaining notes are on the crystal's structure and ground state.", "Dy is calculated as trivalent, with its 4f electrons held in the core, so their moment and levels are left out. Its PAW file is pslibrary's, regenerated with an added f projector that was set by agreement with VASP.", "The gap in r²SCAN+rVV10 is usually too narrow, but the 4f levels that are left out, above all Pr's and Tb's, can really lie inside a wide gap, and make the real one narrower still."], "values": {"infrared_active_lines": 4, "strongest_line_cm-1": 178, "its_intensity_km_per_mol": 1096, "total_intensity_km_per_mol": 1372, "highest_polar_longitudinal_frequency_cm-1": 297, "lines": [{"frequency_cm-1": 74, "symmetry": "Eu (⊥ c)", "relative_intensity": 0, "raman_active": false, "kinetic_energy": "Rb 70%, Dy 29%"}, {"frequency_cm-1": 126, "symmetry": "A2u (∥ c)", "relative_intensity": 5, "raman_active": false, "kinetic_energy": "Rb 73%, Dy 19%"}, {"frequency_cm-1": 178, "symmetry": "Eu (⊥ c)", "relative_intensity": 100, "raman_active": false, "kinetic_energy": "S 78%, Dy 19%", "motion": "stretches Dy–S"}, {"frequency_cm-1": 218, "symmetry": "Eg", "relative_intensity": null, "raman_active": true, "kinetic_energy": "S 100%", "motion": "stretches Dy–S"}, {"frequency_cm-1": 242, "symmetry": "A2u (∥ c)", "relative_intensity": 20, "raman_active": false, "kinetic_energy": "S 72%, Dy 28%", "motion": "stretches Dy–S"}, {"frequency_cm-1": 280, "symmetry": "A1g", "relative_intensity": null, "raman_active": true, "kinetic_energy": "S 100%"}]}, "structure": {"cell": {"a": 4.036, "c": 22.828}, "sites": [["Rb", "3a", 0, 0, 0], ["Dy", "3b", 0, 0, 0.5], ["S", "6c", 0, 0, 0.2312]], "relaxed_in": "r²SCAN+rVV10", "starting_structure": "a measured one from the Crystallography Open Database"}, "ground_state": {"method": "r²SCAN+rVV10", "program": "our DFT code", "energy_above_hull_meV_per_atom": 0, "magnetic_order_without_4f_moments": "none"}, "notes_on_the_results": {"notes": ["The Born charges, as means over directions and each element's atoms, are 1.29 for Rb, 3.49 for Dy and −2.39 for S. A line's dipole needn't follow from the mean Born charges, since their principal values run from 1.03 to 1.82 for Rb and from 1.94 to 4.27 for Dy."]}, "run_times": {"this_property": ["Our DFT code, r²SCAN+rVV10 finite-difference Γ-point phonons with their ground state (4 atoms, 100 k-points): 3.5 min on 4 vCPUs (AMD EPYC).", "Our DFT code, r²SCAN DFPT permittivity and Born charges with their ground state (4 atoms, 100 k-points, 240-point k-mesh for the field's response in a reduced basis, 1,400-point k-mesh for the sum of the electric susceptibility): 2.0 min on 4 vCPUs (AMD EPYC).", "Together these used 22 vCPU-minutes."]}}